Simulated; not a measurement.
{"formula": "Nb2NiS6", "space_group": "C2/m", "property": "orbital make-up of the electronic states", "method": {"name": "r²SCAN+rVV10, with Löwdin's projections of the states", "program": "our DFT code", "known_error": "In our tests on 61 crystals, our DFT code and VASP agreed within 0.05 eV on a centre and 1 point on a share nine times in ten, but another choice of orbitals often changes a share by 10 to 60% of itself, and typically moves a centre by 0.1 eV, or by 0.3 for an early metal's d and 0.7 for a metal's p."}, "notes": ["Our DFT code projects the states on free atoms' orbitals, made orthogonal by Löwdin's method, and our own script averages over energy, so counts and shares are approximate.", "A shell's centre is the mean energy of the middle 80% of its filled states, over all its element's atoms, and its marks are the means around their 10% and 90% points. Its count includes its share of the bonds, so a formally empty shell has one too.", "Energies are from the Fermi level, and states are counted down to −12 eV, or −17 for Nb 4d and S 3p. A shell may have gaps between its marks, so its centre is a mean and needn't be a level. Weight in a distant band can pull a mark far out, and the centre too.", "Densities of states are of both spins, and are converged to about 5%, except beside narrow peaks and in dips. Those at the Fermi level are averaged over about 0.1 eV, so beside a steep edge they take in its tail.", "The rest of the states lies in shells that aren't named, such as most elements' outer s, or in no orbital, as between the atoms. Most metals' empty p shells aren't projected on, so their neighbours' counts and shares take in part of that weight."], "structure": {"cell": {"a": 11.901, "b": 3.283, "c": 9.881, "beta": 117.76}, "sites": [["Ni", "2a", 0, 0, 0], ["Nb", "4i", 0.3178, 0, 0.7115], ["S", "4i", 0.0065, 0, 0.2256], ["S", "4i", 0.2071, 0, 0.1171], ["S", "4i", 0.3418, 0, 0.4619]], "relaxed_in": "r²SCAN+rVV10", "starting_structure": "a calculated one from the Open Quantum Materials Database"}, "values": {"filled_shells": {"Ni 3d": {"electrons_per_atom": 8.7, "centre_eV": -2.14, "lower_mark_eV": -4.4, "upper_mark_eV": -1.0}, "Nb 4d": {"electrons_per_atom": 3.9, "centre_eV": null, "lower_mark_eV": null, "upper_mark_eV": -1.3}, "S 3p": {"electrons_per_atom": 4.4, "centre_eV": -3.34, "lower_mark_eV": -5.5, "upper_mark_eV": -1.2}}, "states_at_the_fermi_level_per_eV_per_atom": 0.17, "mean_states_per_eV_per_atom_in_ranges_from_the_fermi_level": {"−1.5 to 0 eV": 0.67, "−0.3 to 0 eV": 0.12, "0 to 0.3 eV": 0.15, "0 to 1.5 eV": 0.32}, "shares_at_the_fermi_level_percent": {"Nb 4d": 49, "S 3p": 33, "Ni 3d": 10, "the rest": 8}, "states_at_the_fermi_level_per_eV_per_atom_of_its_element": {"Ni 3d": 0.14, "Nb 4d": 0.37, "S 3p": 0.084}}, "ground_state": {"method": "r²SCAN+rVV10", "program": "our DFT code", "energy_above_hull_meV_per_atom": 14, "magnetic_order": "none"}, "notes_on_the_results": {"notes": ["Part of Nb 4d lies far down, among the s bands, which pull its lower mark down to −10.4 eV, and can pull its centre too, which comes out at −3.92 eV, so neither is given as a value.", "Within 1.5 eV of the Fermi level the density of states, per eV and atom and averaged over about 0.1 eV, is highest (1.48) at −1.35 eV. It stays above half of that from −2.23 to −1.02 eV, which reaches beyond those 1.5 eV. Within 1.5 eV of the Fermi level it is lowest (0.10) at −0.20 eV."]}, "run_times": {"this_property": ["Our DFT code, r²SCAN+rVV10 single point with density of states (9 atoms, 12×12×12 k-mesh, 21×21×21 k-mesh for the density of states): 1.9 min on 16 vCPUs (AMD EPYC)."]}}